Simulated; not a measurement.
{"series": "Core levels after a step on several surfaces: first HfCl₄ dissociates at its bond to Cl; and in this step the fragment gives Cl to the face", "what_changes": "the surface", "about": "These values are gathered from the members' own records, and the series may have further members that aren't given here. A pair of members is compared in the methods that have both. The methods disagree on it if two put it in opposite orders, each by more than any stated margin, and it's otherwise too close to tell if one is within that margin. Signs are counted likewise. A percentage is null where the mean size is within the margin. Agreement between methods doesn't show that they're right.", "quantities": [{"quantity": "shift from the substrate's own line, of a surface atom that the species has changed, in eV", "methods_and_checks": ["Plane-wave PAW DFT in VASP 6.6.1, as the difference of total energies with and without a core hole, corrected on a surface for the hole's periodic images. Each functional takes the same structure, which r²SCAN+rVV10 in our DFT code relaxed, mostly from a learned potential's proposal. Each element's binding energies are tied to one measured line, so the functionals' agreement on their size shows little, and it's their changes between members that test them. The runs have a frozen core, and on our test molecules r²SCAN's 2p shifts of Al, Si, P and S were on average 6 to 7% larger than all-electron PySCF's, by up to 0.6 eV, and some metals' were off by as large a share or more. A small shift whose initial- and final-state parts nearly cancel can be off by a larger one. A member with unlike atoms of an element gives the sort that its note names. Unless the quantity names an element, that atom can be of another element from one member to the next, as the one that binds comes first. Outside metals each face has its own zero, its vacuum level, so a change of binding energy between faces includes that of their potentials, and spectra wouldn't show it as it stands. Members can differ in their site and coverage, and their own records have the known errors."], "members": [{"member": "bare TiN(100)", "note": "2p3/2 of surface Ti bonded to 5 N, and to Cl of the species; the mean of 2 at 0.06 and 2 at 0.58 in r²SCAN; its sort is unchecked against measurements", "r²SCAN": 0.32, "RPBE": 0.26, "PBEsol": 0.25}, {"member": "bare anatase TiO₂(101)", "note": "1s of surface O bonded to 2 Ti, and to Hf of the species; its sort is unchecked against measurements", "r²SCAN": 0.48, "HSE06": 0.5, "PBEsol": 0.47}, {"member": "bare monoclinic HfO₂(-111)", "note": "4f7/2 of surface Hf bonded to 5 O, and to Cl of the species; its sort is unchecked against measurements", "r²SCAN": 0.11, "HSE06": 0.13, "PBEsol": 0.11}, {"member": "bare monoclinic ZrO₂(-111)", "note": "3d5/2 of surface Zr bonded to 6 O, and to Cl of the species; its sort is unchecked against measurements", "r²SCAN": 0.18, "HSE06": 0.21, "PBEsol": 0.15}, {"member": "bare α-Al₂O₃(0001)", "note": "1s of surface O bonded to Al, and to Hf of the species; its own record has a doubt; its sort is unchecked against measurements", "r²SCAN": 0.29, "HSE06": 0.34, "PBEsol": 0.28}], "agreement": {"margin": 0.1, "all methods": {"on_each_member's_sign": {"agree": 5, "disagree": 0}, "on_each_pair's_order": {"agree": 7, "disagree": 0, "too_close_to_tell": 3}}, "PBEsol against r²SCAN": {"on_each_member's_sign": {"agree": 5, "disagree": 0}, "on_each_pair's_order": {"agree": 7, "disagree": 0, "too_close_to_tell": 3}, "mean_difference": -0.024, "mean_absolute_difference_as_percent_of_the_mean_size": 8.7, "mean_absolute_difference_in_changes_between_members_as_percent_of_their_mean_size": 18.2}, "HSE06 against r²SCAN": {"on_each_member's_sign": {"agree": 4, "disagree": 0}, "on_each_pair's_order": {"agree": 5, "disagree": 0, "too_close_to_tell": 1}, "mean_difference": 0.03, "mean_absolute_difference_as_percent_of_the_mean_size": 11.3, "mean_absolute_difference_in_changes_between_members_as_percent_of_their_mean_size": 8.2}}}, {"quantity": "Hf 4f7/2 binding energy from the clean face's vacuum level, in eV", "methods_and_checks": ["Plane-wave PAW DFT in VASP 6.6.1, as the difference of total energies with and without a core hole, corrected on a surface for the hole's periodic images. Each functional takes the same structure, which r²SCAN+rVV10 in our DFT code relaxed, mostly from a learned potential's proposal. Each element's binding energies are tied to one measured line, so the functionals' agreement on their size shows little, and it's their changes between members that test them. The runs have a frozen core, and on our test molecules r²SCAN's 2p shifts of Al, Si, P and S were on average 6 to 7% larger than all-electron PySCF's, by up to 0.6 eV, and some metals' were off by as large a share or more. A small shift whose initial- and final-state parts nearly cancel can be off by a larger one. A member with unlike atoms of an element gives the sort that its note names. Unless the quantity names an element, that atom can be of another element from one member to the next, as the one that binds comes first. Outside metals each face has its own zero, its vacuum level, so a change of binding energy between faces includes that of their potentials, and spectra wouldn't show it as it stands. Members can differ in their site and coverage, and their own records have the known errors."], "members": [{"member": "bare anatase TiO₂(101)", "note": "4f7/2 of Hf in Cl2Hf, bonded to 2 Cl, and to 4 O of the surface; its sort is unchecked against measurements", "r²SCAN": 22.25, "HSE06": 22.28, "PBEsol": 21.86}, {"member": "bare monoclinic HfO₂(-111)", "note": "4f7/2 of Hf in Cl2Hf, bonded to 2 Cl, and to 3 O of the surface; its sort is unchecked against measurements", "r²SCAN": 21.69, "HSE06": 21.67, "PBEsol": 21.35}, {"member": "bare monoclinic ZrO₂(-111)", "note": "4f7/2 of Hf in Cl2Hf, bonded to 2 Cl, and to 3 O of the surface; its sort is unchecked against measurements", "r²SCAN": 21.92, "HSE06": 21.96, "PBEsol": 21.58}, {"member": "bare α-Al₂O₃(0001)", "note": "4f7/2 of Hf in Cl2Hf, bonded to 2 Cl, and to 4 O of the surface; its own record has a doubt; its sort is unchecked against measurements", "r²SCAN": 22.56, "HSE06": 22.54, "PBEsol": 22.17}], "agreement": {"margin": 0.1, "all methods": {"on_each_member's_sign": {"agree": 4, "disagree": 0}, "on_each_pair's_order": {"agree": 6, "disagree": 0}}, "HSE06 against r²SCAN": {"on_each_member's_sign": {"agree": 4, "disagree": 0}, "on_each_pair's_order": {"agree": 6, "disagree": 0}, "mean_difference": 0.0075, "mean_absolute_difference_as_percent_of_the_mean_size": 0.1, "mean_absolute_difference_in_changes_between_members_as_percent_of_their_mean_size": 7.8}, "PBEsol against r²SCAN": {"on_each_member's_sign": {"agree": 4, "disagree": 0}, "on_each_pair's_order": {"agree": 6, "disagree": 0}, "mean_difference": -0.365, "mean_absolute_difference_as_percent_of_the_mean_size": 1.7, "mean_absolute_difference_in_changes_between_members_as_percent_of_their_mean_size": 6.8}}}, {"quantity": "Cl 2p3/2 binding energy from the clean face's vacuum level, in eV", "methods_and_checks": ["Plane-wave PAW DFT in VASP 6.6.1, as the difference of total energies with and without a core hole, corrected on a surface for the hole's periodic images. Each functional takes the same structure, which r²SCAN+rVV10 in our DFT code relaxed, mostly from a learned potential's proposal. Each element's binding energies are tied to one measured line, so the functionals' agreement on their size shows little, and it's their changes between members that test them. The runs have a frozen core, and on our test molecules r²SCAN's 2p shifts of Al, Si, P and S were on average 6 to 7% larger than all-electron PySCF's, by up to 0.6 eV, and some metals' were off by as large a share or more. A small shift whose initial- and final-state parts nearly cancel can be off by a larger one. A member with unlike atoms of an element gives the sort that its note names. Unless the quantity names an element, that atom can be of another element from one member to the next, as the one that binds comes first. Outside metals each face has its own zero, its vacuum level, so a change of binding energy between faces includes that of their potentials, and spectra wouldn't show it as it stands. Members can differ in their site and coverage, and their own records have the known errors."], "members": [{"member": "bare anatase TiO₂(101)", "note": "2p3/2 of Cl, bonded to Ti of the surface; its sort is unchecked against measurements", "r²SCAN": 203.06, "HSE06": 203.07, "PBEsol": 203.15}, {"member": "bare monoclinic HfO₂(-111)", "note": "2p3/2 of Cl, bonded to 3 Hf of the surface; its sort is unchecked against measurements", "r²SCAN": 203.78, "HSE06": 203.78, "PBEsol": 203.85}, {"member": "bare monoclinic ZrO₂(-111)", "note": "2p3/2 of Cl, bonded to 2 Zr of the surface; its sort is unchecked against measurements", "r²SCAN": 203.17, "HSE06": 203.2, "PBEsol": 203.24}, {"member": "bare α-Al₂O₃(0001)", "note": "2p3/2 of Cl in Cl2Hf, bonded to Hf, and to Al of the surface; its own record has a doubt; its sort is unchecked against measurements", "r²SCAN": 205.13, "HSE06": 205.13, "PBEsol": 205.14}], "agreement": {"margin": 0.1, "all methods": {"on_each_member's_sign": {"agree": 4, "disagree": 0}, "on_each_pair's_order": {"agree": 5, "disagree": 0, "too_close_to_tell": 1}}, "HSE06 against r²SCAN": {"on_each_member's_sign": {"agree": 4, "disagree": 0}, "on_each_pair's_order": {"agree": 6, "disagree": 0}, "mean_difference": 0.01, "mean_absolute_difference_as_percent_of_the_mean_size": 0.0, "mean_absolute_difference_in_changes_between_members_as_percent_of_their_mean_size": 1.5}, "PBEsol against r²SCAN": {"on_each_member's_sign": {"agree": 4, "disagree": 0}, "on_each_pair's_order": {"agree": 5, "disagree": 0, "too_close_to_tell": 1}, "mean_difference": 0.06, "mean_absolute_difference_as_percent_of_the_mean_size": 0.0, "mean_absolute_difference_in_changes_between_members_as_percent_of_their_mean_size": 3.5}}}]}